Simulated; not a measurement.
{"material": "amorphous SiO₂/largely crystalline HfO₂ with an oxide layer of 75% La and 25% Sm", "family": "dipole layers between amorphous silica and largely crystalline hafnia", "design": {"dopant": "La", "codopant": "Sm", "share": 25}, "added_cations_1e14_per_cm2": {"La": 5.44, "Sm": 1.81}, "method": "Learned potentials made this structure. NEP89 quenched the two films, and PET-MAD relaxed them, and then, with every mass set to 25 u, melted the middle of the stack at 5000 K, held it at 3200 K for 4.5 ps, cooled it to 1400 K in 9 ps and then to 100 K, and relaxed it. r²SCAN in our DFT code at 500 eV (PAW, Γ point, dipole correction) then relaxed it for up to 12 steps, towards 0.12 eV/Å. Atoms tagged 0 stayed where the potentials put them, and those tagged 2 moved as one body. The undoped stacks' and crystalline oxides' values were calculated beforehand in our DFT code, with the same PAW files. A threshold shift is the vacuum step of a blank, which is the same stack with a layer of HfO₂, less this stack's. The learned potential is poor for open 4f shells, so it melted Y in place of Sm, and only the DFT relaxation tells the two apart. There Sm is trivalent, with its 4f electrons held in the core, so their levels are left out of the gap.", "check_against_measurements": "This method missed its check: for six elements, differences between mean shifts were 0.32 V off, where 0.25 was allowed and predicting no change gives 0.44. That supports a large change's direction, and not its size. The other quantities are unchecked. No measured shift was compared for Sm.", "limits": "There is no silicon channel, gate metal or fixed charge, and the layer was put at the interface by hand. The potentials have no explicit long-range electrostatics. PET-MAD's energies favour large dipoles more than r²SCAN's do, so it probably exaggerates differences between layers. The slab's free faces can set its gap. The melt's height is fixed by an assumed volume for each oxide, which the added thickness mostly repeats.", "note": "This is one small glass. Its step scatters from glass to glass by 0.6 to 1.2 V, depending on the layer, so only the mean of many is a prediction. A state's shares are as our DFT code divides it among the atoms, and another division would give other shares.", "caution": "Some of these results are doubtful; see the notes after them.", "zero_of_the_shifts": "The blank only adds HfO₂ to HfO₂, which should shift nothing, yet its vacuum step lies 0.26 ± 0.05 V from that of the stack with no layer, for an unknown cause. So the zero of these shifts is unsure by about that much, and those from the blank were mostly more negative than the measured ones.", "threshold_shift_of_all_cells_V": {"mean": -0.629, "standard_error": 0.072, "cells": 127, "mean_from_the_stack_with_no_layer": -0.373}, "r2SCAN": {"vacuum_step_hafnia_less_silica_eV": 0.553, "slab_gap_eV": 4.45, "highest_filled_state_shares": {"Si": 0.01, "O": 0.94, "Hf": 0.02, "La": 0.03, "Sm": 0.0}, "lowest_empty_state_shares": {"Si": 0.2, "O": 0.57, "Hf": 0.03, "La": 0.18, "Sm": 0.02}, "threshold_shift_V": -0.95, "largest_force_left_eV_per_angstrom": 0.53, "dopants": {"La": {"effective_coordination_number": 5.28, "oxygen_bond_angstrom": 2.432, "share_of_its_oxygens_on_Si": 0.59, "share_of_its_oxygens_on_Hf": 0.44}, "Sm": {"effective_coordination_number": 6.25, "oxygen_bond_angstrom": 2.363, "share_of_its_oxygens_on_Si": 0.75, "share_of_its_oxygens_on_Hf": 0.17}}, "Si_O_Si_bridges": 37, "oxygens_on_one_Si": 22, "O_O_bonds": 0}, "structure_from_the_learned_potentials": {"cell_angstrom": [10.5, 10.5, 30.0], "elements": "Si O O Si Si Si Si O O Si Si O Si O O O O O O Si O O Si O O O O Si O Si O Si O O O O O O Si O O O Si O Si O Si Si O Si O Si Si O O Si O O O O O O O Si O Si O O O O O O O O O O Hf O O O O O O Hf Hf O Hf Hf Hf Hf O Hf O O Hf Hf Hf O O O O O O Hf Hf O O O O O O O Hf O O Hf O O O O O Hf O Hf O O O O O O O Hf O Hf O Hf Hf O O O Hf O Hf Hf La La O O O La La O O O O O Sm Sm O O O O La La", "tags": "11100111110010101000110110011010100010101011100001110010100110110111010111121121121111111211121121112122112111212211122121112212122112112111221111111111111111111111", "positions_angstrom": [[2.385, 1.181, 17.378], [4.454, 5.466, 10.047], [4.794, 0.502, 11.917], [3.596, 3.694, 6.448], [5.059, 10.08, 8.268], [8.533, 2.541, 11.838], [0.574, 6.181, 12.777], [8.036, 1.074, 11.203], [3.992, 3.838, 17.598], [10.219, 9.127, 13.472], [6.963, 6.134, 8.036], [6.933, 4.547, 8.326], [8.927, 10.231, 10.816], [4.485, 0.013, 5.058], [8.195, 2.348, 15.586], [4.47, 0.942, 7.572], [9.726, 9.948, 12.164], [0.477, 1.61, 7.715], [4.698, 9.013, 7.12], [1.615, 8.083, 6.907], [2.017, 5.981, 13.611], [10.206, 5.622, 9.22], [4.222, 6.594, 6.401], [8.568, 3.501, 10.444], [7.295, 3.233, 12.616], [10.227, 4.294, 7.057], [6.672, 10.283, 8.435], [3.605, 10.269, 11.043], [2.367, 0.87, 10.793], [5.058, 1.201, 6.055], [9.718, 2.315, 12.865], [3.952, 9.093, 5.657], [9.874, 10.451, 9.529], [4.401, 7.62, 5.12], [2.312, 8.982, 5.698], [0.42, 6.954, 6.835], [8.975, 8.717, 14.441], [8.428, 6.353, 7.333], [4.458, 3.962, 9.548], [5.656, 6.439, 7.144], [7.854, 9.025, 10.713], [4.059, 3.789, 7.996], [2.272, 2.384, 11.436], [3.546, 3.147, 10.668], [7.403, 3.333, 9.292], [4.502, 2.638, 5.604], [7.608, 0.792, 7.536], [0.862, 3.185, 7.532], [8.03, 2.126, 8.407], [7.138, 7.544, 10.874], [0.375, 7.782, 12.832], [0.687, 4.634, 10.165], [9.959, 5.845, 7.574], [2.048, 3.235, 6.432], [5.751, 7.911, 11.668], [10.395, 0.1, 7.969], [6.901, 7.031, 9.361], [1.39, 3.783, 8.959], [3.802, 5.15, 5.8], [4.265, 9.772, 9.629], [0.945, 3.325, 11.217], [8.996, 0.065, 7.107], [1.53, 4.125, 15.358], [6.838, 1.458, 15.571], [0.916, 9.347, 7.708], [1.792, 5.713, 15.253], [5.888, 3.092, 9.973], [2.779, 2.248, 12.982], [6.688, 1.162, 6.22], [1.165, 5.81, 11.236], [2.917, 7.122, 7.316], [7.907, 6.559, 11.851], [0.745, 8.646, 20.046], [1.429, 3.61, 20.401], [6.758, 7.532, 15.891], [6.768, 0.238, 24.942], [8.271, 8.737, 16.4], [0.757, 6.85, 15.728], [8.698, 6.015, 23.302], [9.182, 7.545, 21.251], [7.332, 6.645, 19.433], [9.962, 3.974, 22.561], [8.703, 6.766, 17.285], [8.193, 2.452, 17.957], [9.252, 7.331, 19.203], [1.721, 10.246, 18.0], [10.364, 0.18, 18.989], [6.961, 5.711, 17.393], [0.25, 2.337, 21.565], [5.296, 5.815, 23.812], [6.518, 8.481, 21.165], [5.63, 2.189, 22.0], [1.422, 5.465, 17.993], [3.608, 9.406, 23.77], [6.758, 9.996, 19.888], [10.356, 5.89, 21.987], [7.634, 7.593, 22.596], [1.033, 0.609, 20.688], [6.556, 1.519, 19.812], [2.495, 1.369, 15.768], [6.68, 4.816, 24.786], [10.066, 5.61, 19.895], [0.4, 7.516, 23.066], [5.528, 9.857, 23.752], [2.841, 9.16, 19.886], [9.25, 0.811, 17.468], [7.442, 2.681, 22.852], [6.09, 6.157, 21.976], [9.611, 2.305, 19.664], [3.704, 0.141, 20.892], [2.02, 2.478, 22.687], [9.326, 3.934, 17.419], [2.772, 0.55, 22.514], [6.094, 7.885, 23.922], [3.268, 5.967, 15.954], [5.446, 7.008, 20.188], [3.897, 5.48, 20.091], [6.413, 0.27, 22.135], [4.654, 4.102, 22.789], [3.419, 7.842, 21.282], [3.542, 6.546, 24.314], [3.036, 4.178, 21.566], [5.224, 6.57, 18.019], [1.405, 8.266, 16.964], [8.577, 9.272, 23.213], [9.921, 0.806, 22.657], [1.271, 2.242, 17.905], [8.933, 2.402, 24.891], [4.91, 8.929, 19.3], [1.869, 5.641, 22.279], [4.488, 1.292, 23.338], [0.385, 3.973, 18.682], [8.852, 9.884, 20.142], [8.21, 0.93, 23.772], [0.688, 10.166, 14.244], [10.236, 9.328, 21.914], [8.334, 4.057, 23.987], [7.188, 9.312, 18.038], [6.727, 3.931, 18.48], [4.361, 2.826, 20.543], [2.492, 7.673, 23.07], [1.487, 9.605, 22.818], [5.12, 2.562, 18.68], [3.357, 5.661, 18.117], [4.939, 8.75, 16.737], [6.488, 9.677, 13.198], [3.85, 1.101, 18.049], [10.021, 8.802, 17.718], [2.833, 7.767, 18.254], [3.851, 6.609, 11.945], [4.159, 3.738, 15.226], [6.301, 1.737, 17.101], [7.134, 10.351, 15.477], [4.788, 9.254, 14.373], [5.693, 1.807, 14.445], [6.36, 4.773, 15.744], [2.903, 10.338, 14.046], [5.229, 2.678, 12.286], [4.896, 4.713, 13.156], [3.04, 9.073, 11.956], [2.709, 9.046, 15.815], [9.925, 5.274, 13.383], [0.073, 2.307, 14.944], [7.58, 5.336, 13.76]]}, "structure_after_r2SCAN": {"cell_angstrom": [10.5, 10.5, 30.0], "elements": "Si O O Si Si Si Si O O Si Si O Si O O O O O O Si O O Si O O O O Si O Si O Si O O O O O O Si O O O Si O Si O Si Si O Si O Si Si O O Si O O O O O O O Si O Si O O O O O O O O O O Hf O O O O O O Hf Hf O Hf Hf Hf Hf O Hf O O Hf Hf Hf O O O O O O Hf Hf O O O O O O O Hf O O Hf O O O O O Hf O Hf O O O O O O O Hf O Hf O Hf Hf O O O Hf O Hf Hf La La O O O La La O O O O O Sm Sm O O O O La La", "tags": "11100111110010101000110110011010100010101011100001110010100110110111010111121121121111111211121121112122112111212211122121112212122112112111221111111111111111111111", "positions_angstrom": [[2.097, 1.506, 17.182], [4.461, 5.452, 10.078], [4.665, 0.466, 11.867], [3.596, 3.694, 6.448], [5.059, 10.08, 8.268], [8.535, 2.46, 11.867], [0.439, 6.08, 12.795], [8.084, 0.955, 11.259], [3.87, 4.192, 17.51], [10.124, 9.011, 13.453], [6.963, 6.134, 8.036], [6.933, 4.547, 8.326], [9.086, 10.179, 10.89], [4.485, 0.013, 5.058], [7.933, 2.568, 15.334], [4.47, 0.942, 7.572], [10.037, 10.008, 12.168], [0.477, 1.61, 7.715], [4.698, 9.013, 7.12], [1.615, 8.083, 6.907], [1.949, 6.218, 13.531], [10.183, 5.611, 9.202], [4.222, 6.594, 6.401], [8.544, 3.428, 10.467], [7.28, 3.137, 12.624], [10.227, 4.294, 7.057], [6.672, 10.283, 8.435], [3.507, 10.244, 10.958], [2.288, 0.851, 10.715], [5.058, 1.201, 6.055], [9.736, 2.227, 12.862], [3.952, 9.093, 5.657], [9.909, 10.447, 9.53], [4.401, 7.62, 5.12], [2.312, 8.982, 5.698], [0.42, 6.954, 6.835], [8.702, 8.912, 14.24], [8.428, 6.353, 7.333], [4.44, 3.97, 9.535], [5.656, 6.439, 7.144], [8.086, 8.896, 10.848], [4.059, 3.789, 7.996], [2.197, 2.376, 11.335], [3.467, 3.127, 10.56], [7.391, 3.327, 9.298], [4.502, 2.638, 5.604], [7.608, 0.792, 7.536], [0.862, 3.185, 7.532], [8.03, 2.126, 8.407], [7.312, 7.418, 10.876], [-0.045, 7.604, 12.75], [0.605, 4.581, 10.148], [9.959, 5.845, 7.574], [2.048, 3.235, 6.432], [5.962, 7.774, 11.75], [10.395, 0.1, 7.969], [6.929, 7.072, 9.339], [1.39, 3.783, 8.959], [3.802, 5.15, 5.8], [4.235, 9.744, 9.591], [0.827, 3.225, 11.129], [8.996, 0.065, 7.107], [1.648, 4.423, 15.288], [6.642, 1.626, 15.506], [0.916, 9.347, 7.708], [1.825, 6.021, 15.195], [5.864, 3.075, 9.934], [2.734, 2.316, 12.863], [6.688, 1.162, 6.22], [1.017, 5.69, 11.287], [2.917, 7.122, 7.316], [8.04, 6.278, 11.68], [0.523, 8.906, 19.886], [1.239, 3.86, 20.25], [6.725, 7.629, 15.764], [6.587, 0.498, 24.782], [8.139, 8.936, 16.297], [0.753, 7.109, 15.669], [8.517, 6.275, 23.142], [9.004, 7.81, 21.11], [7.234, 6.895, 19.304], [9.781, 4.234, 22.401], [8.658, 7.027, 17.208], [7.957, 2.725, 17.987], [9.188, 7.697, 19.069], [1.502, 10.584, 17.866], [10.158, 0.494, 18.831], [6.907, 5.942, 17.312], [0.066, 2.604, 21.434], [5.115, 6.075, 23.652], [6.333, 8.738, 21.003], [5.449, 2.464, 21.852], [1.313, 5.542, 17.751], [3.428, 9.666, 23.61], [6.556, 10.238, 19.729], [10.176, 6.159, 21.844], [7.454, 7.853, 22.436], [0.797, 0.883, 20.525], [6.374, 1.779, 19.677], [2.017, 1.652, 15.57], [6.5, 5.076, 24.626], [9.976, 5.943, 19.742], [0.22, 7.776, 22.906], [5.347, 10.117, 23.592], [2.636, 9.365, 19.681], [8.978, 1.13, 17.362], [7.261, 2.941, 22.692], [5.932, 6.398, 21.816], [9.359, 2.604, 19.583], [3.458, 0.378, 20.694], [1.839, 2.738, 22.527], [9.066, 4.205, 17.296], [2.592, 0.81, 22.354], [5.913, 8.146, 23.762], [3.304, 6.329, 15.827], [5.342, 7.222, 20.025], [3.71, 5.765, 19.959], [6.233, 0.53, 21.975], [4.473, 4.362, 22.629], [3.194, 8.106, 21.109], [3.361, 6.806, 24.154], [2.846, 4.438, 21.419], [5.121, 6.774, 17.909], [1.252, 8.846, 16.514], [8.396, 9.532, 23.053], [9.74, 1.066, 22.497], [0.959, 2.525, 17.762], [8.752, 2.662, 24.731], [4.721, 9.159, 19.116], [1.688, 5.901, 22.12], [4.308, 1.552, 23.178], [0.159, 4.286, 18.59], [8.657, 10.12, 19.958], [8.029, 1.191, 23.613], [0.72, 9.592, 14.515], [10.057, 9.595, 21.772], [8.154, 4.318, 23.827], [7.058, 9.479, 17.908], [6.52, 4.198, 18.435], [4.143, 3.06, 20.41], [2.311, 7.934, 22.91], [1.306, 9.865, 22.658], [4.89, 2.841, 18.56], [3.174, 6.009, 18.004], [4.861, 8.844, 16.596], [6.453, 9.696, 13.136], [3.591, 1.527, 17.765], [9.909, 9.142, 17.499], [2.514, 8.053, 17.979], [3.867, 6.724, 11.941], [4.059, 3.932, 15.218], [6.136, 1.967, 17.034], [6.915, 10.508, 15.413], [4.648, 9.154, 14.095], [5.389, 1.872, 14.447], [6.272, 4.93, 15.7], [2.834, 10.534, 13.894], [5.134, 2.713, 12.253], [4.915, 4.836, 13.126], [2.912, 9.014, 11.79], [2.906, 9.663, 15.901], [9.964, 5.054, 13.564], [-0.19, 2.963, 14.984], [7.416, 5.317, 13.704]]}, "notes_on_the_results": {"known_limit": "Where our DFT code holds a lanthanide's 4f shell in the core, it uses pslibrary's PAW files with an added f projector. That projector was set by agreement with VASP, so a repeat in VASP isn't wholly independent. "}, "run_times": ["melt and quench of 2 cells with the learned potential PET-MAD, 64 runs (164 atoms): 2,258 to 6,462 s each on 4 vCPUs (AMD EPYC, Intel Xeon).", "r²SCAN relaxation in our DFT code, 128 runs (164 atoms): 135 to 974 s each on 16 vCPUs (AMD EPYC, Intel Xeon).", "HSE06 single point in our DFT code, 4 runs (164 atoms): 419 to 680 s each on 16 vCPUs (AMD EPYC, Intel Xeon)."]}